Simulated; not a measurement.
{"formula": "LiHgSBr", "space_group": "Pmma", "property": "relaxed structure and formation energy", "method": {"name": "r²SCAN+rVV10", "program": "dft", "known_error": "On layered crystals in our tests, it missed measured formation enthalpies by 0.08 eV per atom and volumes by 1.9% on average. Its competing phases and elements may have used any of our builds. Put on one zero, their energies agreed within 0.13 meV per atom in nine of ten, but about one magnetic run in fifty ended in another state."}, "notes": ["A learned potential took the relaxation's first steps, and DFT finished it. No distortion of lower symmetry was looked for, except any that an order of spins or orbitals brings, so the crystal may be unstable against one.", "The values with spin–orbit coupling rest on a further run, with no atom moved. All the others leave it out.", "The hull is built from a list of measured and predicted phases of these elements, in the same method. Most of those were relaxed by a learned potential and then loosely by DFT, which in a few left the potential's cell as it was.", "A label such as Hg1 counts that element's sites, in the structure's order.", "Our list of phases has no other structure of this formula, so none was compared.", "The gap in r²SCAN+rVV10 is typically 20 to 30% too narrow, by our tests."], "structure": {"cell": {"a": 10.081, "b": 4.377, "c": 9.202}, "sites": [["Li", "4i", 0.0912, 0, 0.283], ["Hg", "2b", 0, 0.5, 0], ["Hg", "2f", 0.25, 0.5, 0.7234], ["S", "4j", 0.0161, 0.5, 0.7441], ["Br", "2e", 0.25, 0, 0.0565], ["Br", "2e", 0.25, 0, 0.4872]], "relaxed_in": "r²SCAN+rVV10", "before_relaxation": {"source": "a calculated one, made by putting other elements into a structure from the Materials Project or the Crystallography Open Database and relaxing it with the learned potential PET-OMat", "space_group": "Pmma", "cell": {"a": 10.283, "b": 4.469, "c": 9.44}, "sites": [["Li", "4i", 0.0914, 0, 0.2839], ["Hg", "2b", 0, 0.5, 0], ["Hg", "2f", 0.25, 0.5, 0.723], ["S", "4j", 0.0181, 0.5, 0.7479], ["Br", "2e", 0.25, 0, 0.0694], ["Br", "2e", 0.25, 0, 0.4861]]}}, "values": {"formation_energy_eV_per_atom": -0.951, "energy_above_hull_meV_per_atom": 38, "cohesive_energy_eV_per_atom": 2.68, "band_gap_eV": 3.08, "gap_is_direct": true, "least_direct_gap_eV": 3.08, "density_g_per_cm3": 5.23, "volume_Å3_per_atom": 25.38, "magnetic_order": "none", "formation_energy_with_spin_orbit_eV_per_atom": -0.953, "band_gap_with_spin_orbit_eV": 3.01, "least_direct_gap_with_spin_orbit_eV": 3.01, "dimensions_of_bonding": 2, "is_polar": false, "nearest_neighbours_Å": {"Hg–S": 2.36, "Li–S": 2.45, "Li–Br": 2.47}, "neighbours": {"Li": "2 S at 2.45 Å and 2 Br at 2.47 and 2.63 Å [LiS₂Br₂, with angles of 101, 102, 111 and 126°]", "Hg1": "2 S at 2.36 Å (180° apart) and 4 Br at 3.38 Å", "Hg2": "2 S at 2.37 Å (171° apart) and 2 Br at 3.08 Å [HgS₂Br₂, with angles of 90, 93 and 171°]", "S": "2 Hg at 2.36 and 2.37 Å and 2 Li at 2.45 Å", "Br1": "2 Li at 2.63 Å (75° apart) and 4 Hg at 3.38 Å", "Br2": "2 Li at 2.47 Å (81° apart) and 2 Hg at 3.08 Å"}, "shortest_distances_of_other_pairs_Å": {"Li–Li": 3.2, "Li–Hg": 3.52, "Hg–Hg": 3.58}, "lowest_mixture_of_other_formulas": [{"formula": "LiBr", "space_group": "Fm-3m", "share_of_atoms": 0.5, "formation_energy_eV_per_atom": -1.736, "structure_is_from": "the Materials Project"}, {"formula": "HgS", "space_group": "P3_221", "share_of_atoms": 0.5, "formation_energy_eV_per_atom": -0.242, "structure_is_from": "the Materials Project"}], "energy_above_that_mixture_meV_per_atom": 38}, "notes_on_the_results": {"notes": ["Through its 2 S and 2 Br, Li shares edges with 1 Li and 2 Hg, and corners with 2 Li (Li–S–Li 126°) and 6 Hg. Through its 2 S and 4 Br, Hg1 shares edges with 4 Li and 4 Hg, and corners with 4 Li and 6 Hg (Hg–S/Br–Hg 99 to 162°). Through its 2 S and 2 Br, Hg2 shares corners with 8 Li and 4 Hg (Hg–S/Br–Hg 90 to 99°).", "The strongest bonds, judged by their lengths, form layers, and the shortest contact between those is Hg–Br at 3.08 Å.", "The formation energy is relative to bcc Li, solid Hg, orthorhombic S₈ and solid Br₂.", "No moments survive from a start with parallel spins.", "The band gap is direct, at Γ."]}, "run_times": {"relaxation_and_ground_state": ["The learned potential PET-MAD, first guess at the structure, which DFT may not use (16 atoms): 14 s on 4 vCPUs (AMD EPYC).", "r²SCAN+rVV10 single point, 2 runs (16 atoms): 20 s (16 k-points) and 35 s (24 k-points, spin-polarised) on 4 vCPUs (Intel Xeon).", "r²SCAN+rVV10 relaxation, 2 runs (16 atoms): 12 s (108 k-points, 2 steps) and 15 s (24 k-points, 7 steps) on 16 vCPUs (Intel Xeon).", "r²SCAN+rVV10 single point with band energies (16 atoms, 24 k-points, bands at 62 k-points): 5 s on 16 vCPUs (AMD EPYC).", "r²SCAN+rVV10 single point with band energies (16 atoms, 24 k-points, bands at 4 k-points): 17 s on 4 vCPUs (Intel Xeon).", "r²SCAN+rVV10+SOC single point with band energies (16 atoms, 16 k-points, bands at 13 k-points): 6 s on 16 vCPUs (AMD EPYC).", "Together these used 16 vCPU-minutes."]}}